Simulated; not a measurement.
{"formula": "C4H4CdN4O6", "space_group": "P2_1/c", "property": "surface energy and band edges", "of": {"face": "(0 1 0)", "termination": "O (out of HO), with O (out of NO) at 1.07 Å, N (out of NO) at 1.21 Å, NO at 1.54 Å, O at 1.65 Å, O at 1.88 Å, O at 2.09 Å, H (out of HO) at 2.19 Å and H at 2.36 Å beneath it as cut"}, "method": {"name": "r²SCAN+rVV10 on a slab", "program": "dft"}, "notes": ["The cut isn't flat, but goes round some atoms.", "The cut breaks 4.5 Cd–O (2.38 to 2.60 Å) bonds per nm², for the two new faces together.", "The slab is bare and stoichiometric. A learned potential (PET-OMat) chose its cut and starting positions, from which r²SCAN+rVV10 relaxed it.", "The remaining notes are on the crystal's structure and ground state.", "The gap in r²SCAN+rVV10 is typically 20 to 30% too narrow, by our tests."], "caution": "Some of these results are doubtful; see the notes after them.", "structure": {"cell": {"a": 7.049, "b": 9.264, "c": 14.266, "beta": 118.25}, "sites": [["Cd", "4e", 0.1423, 0.0656, 0.2844], ["C", "4e", 0.1212, 0.0534, 0.5976], ["C", "4e", 0.1335, 0.0357, 0.9619], ["C", "4e", 0.1739, 0.0756, 0.5165], ["C", "4e", 0.1836, 0.0659, 0.0663], ["O", "4e", 0.023, 0.7025, 0.7494], ["O", "4e", 0.2657, 0.6287, 0.3101], ["O", "4e", 0.2695, 0.7446, 0.5905], ["O", "4e", 0.3615, 0.6458, 0.8255], ["O", "4e", 0.4218, 0.1937, 0.278], ["O", "4e", 0.4778, 0.1683, 0.4398], ["N", "4e", 0.0495, 0.0303, 0.1043], ["N", "4e", 0.0531, 0.0222, 0.4191], ["N", "4e", 0.2211, 0.7412, 0.7959], ["N", "4e", 0.4521, 0.7075, 0.1228], ["H", "4e", 0.2217, 0.0972, 0.6762], ["H", "4e", 0.2431, 0.0652, 0.9316], ["H", "4e", 0.3165, 0.1354, 0.5311], ["H", "4e", 0.3346, 0.1172, 0.12]], "relaxed_in": "r²SCAN+rVV10", "starting_structure": "a measured one from the Crystallography Open Database", "slab": {"atoms": 152, "thickness_A": 18.5, "surface_cell": {"a": 7.05, "b": 12.57, "gamma": 91.4}}}, "values": {"surface_energy_J_per_m2": null, "ionisation_energy_eV": null, "electron_affinity_eV": null}, "ground_state": {"method": "r²SCAN+rVV10", "program": "dft", "energy_above_hull_meV_per_atom": 601, "magnetic_order": "none"}, "notes_on_the_results": {"notes": ["More than 3.5 Å below the face, neighbouring atoms move 1.0 Å against each other as the slab relaxes, so it may no longer be a piece of this crystal. So its figures are unreliable, and none is given as a value."], "on_the_method": {"known_error": "None applies, since it gives no value."}}, "run_times": {"this_property": ["The learned potential PET-OMat, first guess at the structure, which DFT may not use (76 atoms): 34 s on 4 vCPUs (Intel Xeon).", "The learned potential PET-OMat, screening and relaxations of candidate slabs, 5 runs: from 14 s (at most 128 atoms) to 16 min (at most 200 atoms, 6 faces) on 16 vCPUs, summing to 35 min.", "r²SCAN+rVV10 relaxation in a fixed cell, 7 runs (cell with vacuum): from 84 s (76 atoms, 6 k-points, 12 steps) to 7.9 min (152 atoms, 6 k-points, 21 steps) on 16 vCPUs, summing to 25 min.", "r²SCAN+rVV10 single point, 13 runs: from 9 s (76 atoms, 18 k-points) to 3.4 min (228 atoms, 6 k-points, cell with vacuum) on 16 vCPUs, summing to 11 min.", "r²SCAN+rVV10 single point with band energies, 5 runs: from 7 s (76 atoms, 12 k-points, bands at 1 k-point) to 5.3 min (228 atoms, 6 k-points, bands at 17 k-points, cell with vacuum) on 16 vCPUs, summing to 12 min.", "HSE06 single point with band energies (76 atoms, 12 k-points, bands at 4 k-points): 77 s on 32 vCPUs (Intel Xeon).", "HSE06 single point, 2 runs (cell with vacuum): 39 s (76 atoms, 4 k-points) and 4.2 min (152 atoms, 2 k-points) on 16 vCPUs.", "Together these used 24 vCPU-hours.", "These runs were for 4 cuts of its faces together."]}}